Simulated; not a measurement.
{"formula": "Rb2SeBr4Cl2", "space_group": "I4/mmm", "property": "band gap", "method": {"name": "HSE06, without phonons or spin–orbit coupling, but for the values that name the coupling", "program": "dft", "known_error": "In our tests on 150 semiconductors to which it gave 1 to 4 eV, HSE06 missed the measured gap by 0.3 eV on average, and was up to about 1 eV too narrow in ionic ones."}, "notes": ["In our tests on 16 gaps under 4 eV, HSE06 with the coupling was 0.2 eV narrower than measured on average, and it can be 1 eV narrower in an ionic crystal.", "Coordinates of k are in the reciprocal axes of the conventional cell."], "values": {"band_gap_eV": 2.44, "gap_type": "indirect", "valence_top_at": "zone-boundary point k = (0.5, 0.5, 0.5)", "conduction_bottom_at": "zone-boundary point k = (0.5, 0, 0.5)", "least_direct_gap_eV": 2.85, "least_direct_gap_at": "zone-boundary point k = (0.5, 0, 0.5)", "band_gap_with_spin_orbit_eV": 2.38}, "structure": {"cell": {"a": 7.32, "c": 10.201}, "sites": [["Rb", "4d", 0, 0.5, 0.25], ["Se", "2a", 0, 0, 0], ["Br", "8h", 0.2489, 0.2489, 0], ["Cl", "4e", 0, 0, 0.2369]], "relaxed_in": "r²SCAN+rVV10", "starting_structure": "a calculated one, made by putting other elements into a structure from the Materials Project or the Crystallography Open Database and relaxing it with the learned potential PET-OMat"}, "ground_state": {"method": "r²SCAN+rVV10", "program": "dft", "energy_above_hull_meV_per_atom": 4, "band_gap_eV": 1.94, "magnetic_order": "none"}, "notes_on_the_results": {"notes": ["The gap with spin–orbit coupling is HSE06's, less the 0.06 eV that the coupling takes from the gap in r²SCAN on this structure.", "The remaining notes are on the crystal's structure and ground state.", "The crystal's relaxation began in space group I4/m with 9 atoms in the primitive cell, and ended within 0.03 Å of the higher symmetry of space group I4/mmm."]}, "run_times": {"this_property": ["HSE06 single point with band energies (9 atoms, 75 k-points, bands at 5 k-points): 18 s on 16 vCPUs (AMD EPYC).", "r²SCAN single point, 2 runs (9 atoms): 7 s (75 k-points) and 7 s (5×5×5 k-mesh) on 4 vCPUs.", "r²SCAN single point with band energies, 4 runs (9 atoms, 75 k-points): from 7 s (bands at 10 k-points) to 12 s (bands at 38 k-points) on 4 vCPUs, summing to 38 s.", "r²SCAN+SOC single point with band energies (9 atoms, 75 k-points, with a search for the band edges over many further k-points): 11 s on 16 vCPUs (AMD EPYC).", "Together these used 11 vCPU-minutes.", "Of these, the runs added for a study of the band edges with spin–orbit coupling (methods run: r²SCAN, r²SCAN+SOC) used 6.4 vCPU-minutes.", "A calculation may also rest on runs that weren't added for it."]}}